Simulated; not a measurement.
{"formula": "CsBa2SnS4Cl", "space_group": "P2_1/c", "property": "relaxed structure and ground state", "method": {"name": "PBE+D3", "program": "dft", "in_general": "The crystal is relaxed with density functional theory in a plane-wave PAW code, using PBE+D3, with spin. That is PBE, a GGA functional, with the D3(BJ) correction for dispersion forces. DFT starts from a learned potential's guess (PET-MAD or PET-OMat) where that lies near the starting structure, and from the starting structure too where the guess goes far. A few collinear magnetic orders are tried wherever a moment survives, and the relaxation keeps the starting symmetry unless such an order lowers it. All this is at 0 K, for perfectly ordered crystals, without zero-point energy, spin–orbit coupling or a Hubbard U."}, "values": {"volume_Å3_per_atom": 30.64, "density_g_per_cm3": 4.15, "formation_energy_eV_per_atom": -1.665, "band_gap_eV": 2.59, "least_direct_gap_eV": 2.59, "magnetic_order": "none"}, "structure": {"cell": {"a": 9.983, "b": 8.839, "c": 12.503, "beta": 90.96}, "sites": [["Cs", "4e", 0.0225, 0.0856, 0.3268], ["Ba", "4e", 0.2475, 0.6039, 0.477], ["Ba", "4e", 0.4804, 0.0947, 0.3206], ["Sn", "4e", 0.2588, 0.1885, 0.5984], ["S", "4e", 0.0601, 0.1727, 0.0561], ["S", "4e", 0.2832, 0.1279, 0.7858], ["S", "4e", 0.2859, 0.5393, 0.9972], ["S", "4e", 0.4467, 0.154, 0.0609], ["Cl", "4e", 0.2839, 0.6713, 0.7255]], "relaxed_in": "PBE+D3", "starting_structure": "a measured one from the Crystallography Open Database", "before_relaxation": {"space_group": "P2_1/c", "cell": {"a": 9.946, "b": 8.793, "c": 12.532, "beta": 90.75}, "sites": [["Cs", "4e", 0.0214, 0.0842, 0.3283], ["Ba", "4e", 0.2477, 0.602, 0.4766], ["Ba", "4e", 0.4796, 0.0921, 0.3224], ["Sn", "4e", 0.2576, 0.1886, 0.5996], ["S", "4e", 0.0596, 0.1749, 0.0592], ["S", "4e", 0.2813, 0.1278, 0.7847], ["S", "4e", 0.2826, 0.5386, 0.9997], ["S", "4e", 0.4465, 0.1598, 0.0626], ["Cl", "4e", 0.2836, 0.6718, 0.726]]}}, "measured": ["Measured at 153 K: a = 9.946 Å, b = 8.793 Å, c = 12.532 Å and β = 90.75° (Li et al., Journal of Solid State Chemistry, 2015; COD 1561913). The relaxed volume is 0.7% larger. In the measured cell, the relaxed fractional coordinates put every atom within 0.06 Å of its measured place."], "notes_on_the_results": {"notes": ["Relaxed CsBa₂SnS₄Cl: space group P2_1/c, 36 atoms in the primitive cell, 30.64 Å³ per atom, 4.15 g/cm³", "Neighbours: Cs has 7 S at 3.50 to 4.02 Å, 2 Cl at 3.70 and 3.79 Å and 1 Sn at 3.84 Å. Ba1 has 6 S at 3.13 to 3.24 Å and 2 Cl at 3.18 and 3.74 Å. Ba2 has 6 S at 3.17 to 3.76 Å, 2 Cl at 3.19 and 3.27 Å and 1 Sn at 3.74 Å [1 more S at 4.23 Å]. Sn has 4 S at 2.38 to 2.41 Å [SnS₄ tetrahedron, angles 105 to 115°]. S1 has 1 Sn at 2.38 Å, 2 Ba at 3.15 and 3.24 Å and 3 Cs (1 at 3.50, 1 at 3.59 and 1 at 4.02 Å). S2 and S3 have 1 Sn at 2.40 to 2.41 Å, 3 Ba at 3.17 to 3.36 Å and 2 Cs at 3.53 to 3.84 Å. S4 has 1 Sn at 2.39 Å and 4 Ba (3 at 3.13 to 3.30 and 1 at 3.76 Å). Cl has 4 Ba (3 at 3.18 to 3.27 and 1 at 3.74 Å) and 2 Cs at 3.70 and 3.79 Å.", "Formation energy: −1.665 eV per atom, from bcc Cs (space group Im-3m), bcc Ba (space group Im-3m), white Sn (space group I4_1/amd; PBE+D3 puts this form 49 meV per atom lower than grey Sn), orthorhombic S₈ (space group Fddd) and Cl₂ molecules.", "Magnetism: no moments survive from a start with parallel spins.", "Band gap (PBE+D3): 2.59 eV, direct, at Γ."]}, "run_times": {"this_calculation": ["The learned potential PET-MAD, first guess at the structure, which DFT may not use (36 atoms): 11 s on 4 vCPUs (Intel Xeon).", "PBE+D3 single point, 2 runs (36 atoms): 18 s (36 k-points) and 32 s (12 k-points, spin-polarised) on 16 vCPUs (Intel Xeon).", "PBE+D3 relaxation (36 atoms, 12 k-points, 6 steps): 84 s on 16 vCPUs (Intel Xeon).", "PBE+D3 single point with band energies, 2 runs (36 atoms, 12 k-points): 22 s (bands at 23 k-points) and 62 s (bands at 49 k-points) on 16 vCPUs (Intel Xeon).", "s-dftd3, D3 dispersion energies at several volumes (36 atoms): 1 s on 4 vCPUs (Intel Xeon).", "Together these used 59 vCPU-minutes."]}}